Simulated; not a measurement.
{"formula": "BaO", "space_group": "P6_3/mmc", "property": "effective masses", "method": {"name": "r²SCAN+rVV10 without spin–orbit coupling or phonons, as the bare bands' conductivity masses, averaged over each edge's carriers at 300 K", "program": "The DFT code and BoltzTraP2 26.3.1", "known_error": "In our tests against HSE06 with spin–orbit coupling, r²SCAN's mean masses were 8% off for the electrons of 12 semiconductors and 13% off for the holes of nine, which were mostly too light."}, "notes": ["A carrier's mass is the harmonic mean over directions.", "The distance to the next band is the least at one k-point, among the states within 0.1 eV of the edge.", "The remaining notes are on the crystal's structure and ground state.", "The gap in r²SCAN+rVV10 is typically 20 to 30% too narrow, by our tests."], "caution": "Some of these results are doubtful; see the notes after them.", "values": {"electron_mass_mₑ": 0.42, "electron_masses_by_direction_mₑ": {"in the ab plane": 0.37, "along c": 0.58}, "electron_density_of_states_mass_mₑ": 0.43, "effective_density_of_conduction_states_at_300_K_per_cm3": 7e+18, "conduction_bottom_at": "Γ", "distance_to_the_next_conduction_band_eV": 2.6, "hole_mass_mₑ": 1.4, "hole_masses_by_direction_mₑ": {"in the ab plane": 1.7, "along c": 1.0}, "hole_density_of_states_mass_mₑ": 3.5, "effective_density_of_valence_states_at_300_K_per_cm3": 1.7e+20, "valence_top_at": "Γ", "distance_to_the_next_valence_band_eV": 0.19}, "measured": ["Measured on BaO (phase not stated): electron mass 0.86 m_e (500 to 700 K, polaron, Hall mobility).", "Measured on BaO (phase not stated): electron mass 0.59 m_e (600 K, Hall mobility)."], "structure": {"cell": {"a": 4.519, "c": 5.552}, "sites": [["Ba", "2c", "1/3", "2/3", 0.25], ["O", "2d", "1/3", "2/3", 0.75]], "relaxed_in": "r²SCAN+rVV10", "starting_structure": "a calculated one from the Materials Project"}, "ground_state": {"method": "r²SCAN+rVV10", "program": "dft", "energy_above_hull_meV_per_atom": 69, "magnetic_order": "none"}, "notes_on_the_results": {"notes": ["With spin–orbit coupling the valence top is at K, so the holes' masses may differ from these.", "The remaining notes are on the crystal's structure and ground state.", "The crystal's relaxation began in space group P6_3mc with 4 atoms in the primitive cell, and ended within 0.03 Å of the higher symmetry of space group P6_3/mmc.", "The crystal lies 69 meV per atom above another structure of this formula, a measured one (COD 9008599) in space group Fm-3m."]}, "run_times": {"this_property": ["r²SCAN+rVV10 single point with band energies, 5 runs (4 atoms, 100 k-points): from 4 s (bands at 161 k-points) to 10 s (bands at 167 k-points) on 4 vCPUs (AMD EPYC), summing to 39 s.", "BoltzTraP2, band interpolation and Boltzmann transport (4 atoms, 5 bands, 364 irreducible k-points): 10 s on 4 vCPUs (AMD EPYC).", "Together these used 3.3 vCPU-minutes."]}}